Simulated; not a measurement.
{"formula": "Hf7ZrO16", "space_group": "P1", "property": "point defect", "of": {"defect": "interstitial H"}, "method": {"name": "DD-RSH-CAM supercell at one k-point, with the atoms held where r²SCAN left them after a search in PBEsol, and corrected for its size", "program": "VASP 6.6.1, with our DFT code for the band gap and the permittivities, and pydefect 0.10.1 for the correction", "known_error": "Hydrogen's levels were 0.13 eV from measured ones on average in eight semiconductors, though in wide gaps it came out deep where a shallow state is also seen."}, "notes": ["Charges from +1 to −1 were calculated, in a supercell of 96 atoms whose images lie 10.1 Å apart. There, at one mean-value k-point, away from Γ, VASP relaxed eleven defect structures with PBEsol, and then, with r²SCAN, the best at each charge that the defect held. A relaxation stops, often at its first step in the second functional, once it is predicted to gain under 4 meV more in the first or 8 meV in the second, and that gain is counted. One that runs out of steps may have up to 50 meV left. The size correction (after Kumagai and Oba) uses a static permittivity of 20 to 24 by axis.", "Only its likeliest places were calculated, so a lower one may have been missed. Only the nearest neighbours are listed, so longer bonds may be left out.", "The remaining notes are on the crystal's structure and ground state.", "The gap in r²SCAN is typically 20 to 30% too narrow, by our tests."], "structure": {"cell": {"a": 7.137, "b": 7.146, "c": 7.276, "alpha": 119.25, "beta": 119.16, "gamma": 90.33}, "sites": [["Hf", "1a", 0, 0, 0], ["Hf", "1a", 0.0167, 0.0165, 0.4999], ["Hf", "1a", 0.0326, 0.5323, 0.5653], ["Hf", "1a", 0.0493, 0.5493, 0.065], ["Hf", "1a", 0.4997, 0.4991, 0.0001], ["Hf", "1a", 0.5324, 0.0313, 0.5646], ["Hf", "1a", 0.5497, 0.0486, 0.0646], ["Zr", "1a", 0.5174, 0.5161, 0.5013], ["O", "1a", 0.0004, 0.8604, 0.6645], ["O", "1a", 0.1216, 0.3709, 0.7642], ["O", "1a", 0.1782, 0.928, 0.3012], ["O", "1a", 0.1861, 0.5481, 0.398], ["O", "1a", 0.3207, 0.1787, 0.1639], ["O", "1a", 0.3693, 0.7268, 0.8975], ["O", "1a", 0.389, 0.1384, 0.8005], ["O", "1a", 0.4096, 0.6602, 0.2634], ["O", "1a", 0.5011, 0.359, 0.6654], ["O", "1a", 0.6224, 0.8726, 0.7653], ["O", "1a", 0.6784, 0.4272, 0.2992], ["O", "1a", 0.6877, 0.0481, 0.3991], ["O", "1a", 0.8202, 0.6811, 0.1643], ["O", "1a", 0.8688, 0.2279, 0.8988], ["O", "1a", 0.8918, 0.6402, 0.802], ["O", "1a", 0.9104, 0.1598, 0.2646]], "relaxed_in": "r²SCAN", "starting_structure": "an ordered model of a disordered alloy, made by putting other elements into a structure from the Materials Project or the Crystallography Open Database and relaxing it with the learned potential PET-OMat"}, "values": {"host_band_gap_eV": 6.95, "stable_charges": [1, -1], "transition_levels": [{"charges": "+1/-1", "above_valence_band_eV": 4.72, "below_conduction_band_eV": 2.23}]}, "ground_state": {"method": "r²SCAN", "program": "our DFT code", "energy_above_hull_meV_per_atom": 20, "magnetic_order": "none"}, "notes_on_the_results": {"notes": ["VASP then ran DD-RSH-CAM on three of the defect's structures and on the perfect cell, with the atoms held. Those are the states that were stable in r²SCAN or might become so, and the hybrid hasn't tested any other charge. The valence-band top is the perfect cell's highest level, moved by r²SCAN's step from its k-point to the true top, and the gap of 7.0 eV is DD-RSH-CAM's by our DFT code. These values leave out spin–orbit coupling, which narrows the ground state's gap by 0.04 eV. DD-RSH-CAM's share of exact exchange falls from 100% at short range to 21% at long range, which is the inverse of the crystal's electronic permittivity, and is half way between at 0.3 Å. Where a band edge is made of d levels whose shell isn't full, DD-RSH-CAM's gap can be far too wide: by 1 to 3 eV in the monoxides from MnO to NiO (Liu et al., 2020, J. Phys.: Condens. Matter 32, 015502). In our tests it is 0.7 eV too wide in TiO₂, whose shell is empty, and in LiCoO₂, whose cobalt has no moment, it is 6.5 eV where HSE06 gives 4.2.", "As the Fermi level rises through the gap, the defect's charge goes from +1 to −1. (+1/−1) lies 4.72 eV above the valence-band top and 2.23 eV below the conduction-band bottom. It takes more than one electron at once (negative U), and there the charge 0 lies 1.20 eV higher.", "Counting from the valence-band top, the study from r²SCAN's energies, in HSE06's gap of 5.9 eV, has (+1/−1) at 3.87 eV. That puts (+1/−1) 2.03 eV below HSE06's conduction-band bottom.", "At a charge of +1, it has 1 O at 0.98 Å. At a charge of −1, it has 1 Zr at 1.91 Å, 1 Hf at 2.02 Å and 4 O at 2.10 to 2.29 Å."]}, "run_times": {"this_property": ["Our DFT code, r²SCAN DFPT permittivity and Born charges with their ground state (24 atoms, 48 k-points, 48-point k-mesh for the density and further k-points of its own for the field's response): 5 s on one H100 GPU.", "Our DFT code, RPA@r²SCAN dielectric matrix at one q-point with its ground state (24 atoms, 4 k-points, 1,117 empty bands, 150 eV screening cutoff): 52 s on 16 vCPUs (AMD EPYC).", "Our DFT code, DD-RSH-CAM single point (24 atoms, 3×3×3 k-mesh): 3.0 min on 16 vCPUs (AMD EPYC).", "Our DFT code, DD-RSH-CAM's screened stand-in single point with band energies (24 atoms, 3×3×3 k-mesh, bands at 3 k-points): 3.6 min on 16 vCPUs (Intel Xeon).", "Our DFT code, r²SCAN single point (24 atoms, 48 k-points): 9 s on 16 vCPUs (AMD EPYC).", "Our DFT code, HSE06 single point with band energies (24 atoms, 3×3×3 k-mesh, bands at 3 k-points): 2.9 min on 16 vCPUs (AMD EPYC).", "Our DFT code, r²SCAN single point with band energies (24 atoms, 4×4×4 k-mesh, bands at 4 k-points): 17 s on 16 vCPUs (AMD EPYC).", "Our DFT code, r²SCAN DFPT Γ-point phonons, permittivity and Born charges with their ground state (24 atoms, 48 k-points, 48-point k-mesh for the density and further k-points of its own for the field's response): 2.4 min on 16 vCPUs (AMD EPYC).", "pydefect, finite-size charge corrections, 13 runs: 2 s each on 4 vCPUs, summing to 26 s.", "Its runs, timed or not, include those on the perfect crystal, and the semilocal search for the defect's structures."]}}